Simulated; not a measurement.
{"formula": "SrAl2O4", "space_group": "P6_3", "property": "point defect", "of": {"defect": "Cl on O's site", "site": ["O", "6c", 0.2081, 0.418, 0.8214]}, "method": {"name": "r²SCAN supercell at one k-point, searched from several starting structures in PBEsol, corrected for its size, and set against HSE06's band edges", "program": "VASP 6.6.1, with our DFT code for the band edges and the permittivity, and pydefect 0.10.1 for the correction"}, "notes": ["The remaining notes are on the crystal's structure and ground state.", "A real form can lie above another if it is made at high pressure or temperature. DFT can also misrank two forms, as r²SCAN puts rutile above anatase, and hcp Co above bcc.", "The gap in r²SCAN is typically 20 to 30% too narrow, by our tests."], "caution": "The crystal's structure or ground state is in some doubt; see the notes after the results.", "structure": {"cell": {"a": 8.905, "c": 8.401}, "sites": [["Sr", "2a", 0, 0, 0], ["Sr", "2b", "1/3", "2/3", 0.0163], ["Sr", "2b", "1/3", "2/3", 0.478], ["Al", "6c", 0.016, 0.3391, 0.3122], ["Al", "6c", 0.0201, 0.3364, 0.7045], ["O", "6c", 0.0935, 0.5514, 0.2397], ["O", "6c", 0.0948, 0.3677, 0.5079], ["O", "6c", 0.1113, 0.231, 0.2202], ["O", "6c", 0.2081, 0.418, 0.8214]], "relaxed_in": "r²SCAN", "starting_structure": "a calculated one from the Materials Project"}, "values": {"host_band_gap_eV": 5.83, "stable_charges": [1, -1], "transition_levels": [{"charges": "+1/-1", "above_valence_band_eV": 4.81, "below_conduction_band_eV": 1.02}], "formation_energy_with_fermi_level_at_valence_band_top_eV": {"+1": -1.51, "0": 3.9, "-1": 8.11}, "formation_energy_with_fermi_level_in_mid_gap_eV": 1.4, "growth_for_these_energies": {"favours_the_defect": "most", "chemical_potentials_from_elements_at_0_K_eV": {"Cl": -4.45, "O": -5.54}, "in_equilibrium_with": ["solid Sr₃Al₄O₉ (structure by analogy)", "solid Sr₂Al₆O₁₁ from the Materials Project", "solid SrAl₄ from the Materials Project", "solid Sr₆Al₇O₁₆Cl from the Materials Project"]}}, "ground_state": {"method": "r²SCAN", "program": "our DFT code", "energy_above_hull_meV_per_atom": 7, "magnetic_order": "none"}, "notes_on_the_results": {"notes": ["Charges from +1 to −1 were calculated, in a supercell of 126 atoms whose images lie 12.2 Å apart. There, at one mean-value k-point, away from Γ, VASP relaxed ten defect structures with PBEsol, and then, with r²SCAN, the best at each charge that the defect held. A relaxation stops, often at its first step in the second functional, once it is predicted to gain under 4 meV more in the first or 8 meV in the second, and that gain is counted. One that runs out of steps may have up to 50 meV left. The size correction (after Kumagai and Oba) uses a static permittivity of 10.0 to 10.1 by axis. Of three sites it is on the one that is lowest at a charge of +1, by 0.16 and 0.29 eV in PBEsol. Its other charges were started only there, and on another site its levels may differ. Of the four sites that O has, only three were calculated.", "Aligned by the mean electrostatic potential, HSE06's valence-band top lies 0.81 eV below r²SCAN's, and its conduction-band bottom 0.21 eV above r²SCAN's, whose gap is 4.80 eV with the supercell's settings. Unless it is said below, a deep level stays put while those edges move, so its depth changes by that edge's shift.", "The level (+1/−1) takes more than one electron at once (negative U), and there the charge 0 lies 0.59 eV higher.", "At a charge of +1, it has 2 Al at 2.25 to 2.30 Å and 1 Sr at 2.91 Å, where O had 2 Al at 1.75 Å and 1 Sr at 2.52 Å, and lies 0.5 Å off the site. At a charge of −1, it has 2 Al at 2.59 Å, 7 O at 2.81 to 3.06 Å and 3 Sr at 2.98 Å, where O had 2 Al at 1.75 Å, 1 Sr at 2.52 Å and 2 O at 2.91 to 2.96 Å (of which 1 Al is now 3.39 Å away), and lies 2.3 Å off the site.", "At a charge of −1 the extra electrons spread widely from each of the search's usual starting structures that settled in PBEsol, whose conduction band lies too low. So two distorted starting structures were relaxed again at a k-point where that band lies 0.61 eV higher. The lowest structure that kept those electrons localised was relaxed in r²SCAN at the usual k-point, and kept them there too.", "Cl₂ and O₂ are taken as no richer than at 1000 K and 1 bar, and all else is at 0 K. With the Fermi level less than 1.51 eV above the valence-band top its energy is below zero, so it would form until it had pushed the Fermi level back.", "At a charge of −1 it has moved so far that it is really an interstitial beside a vacancy. Only the nearest neighbours are listed, so longer bonds may be left out. HSE06 often makes so wide a gap too narrow, by a few tenths of an eV or, in the widest, by over 2 eV, so levels may lie further from one edge or both than is given, and one just inside the true gap may be missed. The edges' error also passes into the formation energies of charged states, and of those with a shallow or localised carrier.", "The remaining notes are on the crystal's structure and ground state.", "The crystal lies 7 meV per atom above another structure of this formula, a measured one (COD 2002284) in space group P2_1."], "on_the_method": {"known_error": "Twenty donors' levels were 0.15 eV from measured ones on average, but the seven deeper than 0.1 eV were 0.4 off and the worst 1.4; formation energies were 0.5 eV off for Schottky and Frenkel pairs, nearly all in halides, and a like calculation of neutral oxygen vacancies was 0.8 eV off."}}, "run_times": {"this_property": ["Our DFT code, r²SCAN single point (42 atoms, 3×3×3 k-mesh): 24 s on 4 vCPUs (AMD EPYC).", "Our DFT code, HSE06 single point (42 atoms, 3×3×3 k-mesh): 2.6 min on 16 vCPUs (AMD EPYC).", "Our DFT code, r²SCAN single point with band energies (42 atoms, 4×4×4 k-mesh, bands at 4 k-points): 15 s on 16 vCPUs (AMD EPYC).", "Our DFT code, r²SCAN DFPT Γ-point phonons, permittivity and Born charges with their ground state (42 atoms, 3×3×3 k-mesh, further k-points of its own for the field's response): 3.4 min on 16 vCPUs (AMD EPYC).", "pydefect, finite-size charge corrections, 10 runs: 2 to 3 s each on 4 vCPUs (AMD EPYC), summing to 24 s.", "Its runs, timed or not, include those on the perfect crystal, and any on an element, but not those behind its hull of competing phases."]}}